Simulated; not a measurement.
{"material": "amorphous SiO₂/largely crystalline HfO₂ with an oxide layer of 75% Rb and 25% Nb", "family": "dipole layers between amorphous silica and largely crystalline hafnia", "design": {"dopant": "Nb", "codopant": "Rb", "share": 75}, "added_cations_1e14_per_cm2": {"Nb": 1.81, "Rb": 5.44}, "method": "Learned potentials made this structure. NEP89 quenched the two films, and PET-MAD relaxed them, and then, with every mass set to 25 u, melted the middle of the stack at 5000 K, held it at 3200 K for 4.5 ps, cooled it to 1400 K in 9 ps and then to 100 K, and relaxed it. r²SCAN at 500 eV (PAW, Γ point, dipole correction) then relaxed it for up to 12 steps, towards 0.12 eV/Å. Atoms tagged 0 stayed where the potentials put them, and those tagged 2 moved as one body. The undoped stacks' and crystalline oxides' values were calculated beforehand in the DFT code, with the same PAW files. A threshold shift is the vacuum step of a blank, which is the same stack with a layer of HfO₂, less this stack's.", "check_against_measurements": "This method missed its check: for six elements, differences between mean shifts were 0.32 V off, where 0.25 was allowed and predicting no change gives 0.44. That supports a large change's direction, and not its size. The other quantities are unchecked. No measured shift was compared for Nb. No measured shift was compared for Rb.", "limits": "There is no silicon channel, gate metal or fixed charge, and the layer was put at the interface by hand. The potentials have no explicit long-range electrostatics. PET-MAD's energies favour large dipoles more than r²SCAN's do, so it probably exaggerates differences between layers. The slab's free faces can set its gap. The melt's height is fixed by an assumed volume for each oxide, which the added thickness mostly repeats.", "note": "This is one small glass. Its step scatters from glass to glass by 0.6 to 1.2 V, depending on the layer, so only the mean of many is a prediction. A state's shares are as the DFT code divides it among the atoms, and another division would give other shares.", "zero_of_the_shifts": "The blank only adds HfO₂ to HfO₂, which should shift nothing, yet its vacuum step lies 0.26 ± 0.05 V from that of the stack with no layer, for an unknown cause. So the zero of these shifts is unsure by about that much, and those from the blank were mostly more negative than the measured ones.", "threshold_shift_of_all_cells_V": {"mean": -1.664, "standard_error": 0.115, "cells": 126, "mean_from_the_stack_with_no_layer": -1.396}, "r2SCAN": {"vacuum_step_hafnia_less_silica_eV": -0.898, "slab_gap_eV": 2.529, "highest_filled_state_shares": {"O": 0.93, "Si": 0.03, "Hf": 0.0, "Rb": 0.04, "Nb": 0.0}, "lowest_empty_state_shares": {"O": 0.33, "Si": 0.01, "Hf": 0.04, "Rb": 0.01, "Nb": 0.61}, "threshold_shift_V": -0.779, "largest_force_left_eV_per_angstrom": 0.074, "dopants": {"Nb": {"effective_coordination_number": 4.22, "oxygen_bond_angstrom": 1.874, "share_of_its_oxygens_on_Si": 0.25, "share_of_its_oxygens_on_Hf": 0.5}, "Rb": {"effective_coordination_number": 6.14, "oxygen_bond_angstrom": 2.976, "share_of_its_oxygens_on_Si": 0.55, "share_of_its_oxygens_on_Hf": 0.38}}, "Si_O_Si_bridges": 45, "oxygens_on_one_Si": 6, "O_O_bonds": 0}, "structure_from_the_learned_potentials": {"cell_angstrom": [10.5, 10.5, 29.0], "elements": "O O O O Si O O Si Si Si O O Si O O O O Si Si O O O O O Si Si O Si O O O O O Si Si Si O Si Si Si Si O O O O O O Si O O O O O O O O O O Si Si Si O O Si O O Si O O O Si O O O Hf O O Hf O O O Hf O O Hf O Hf Hf O O O O Hf Hf Hf O O O Hf Hf O O O O O O O Hf Hf Hf Hf O O Hf Hf O O O O Hf O O Hf Hf O Hf O Hf O O O Hf O O O O O O Hf O O O O O Rb O O Rb Rb O O Nb O Rb Rb O O O Nb Rb", "tags": "0100101111100111011011101001101010000000011100100110101000010000011011102121121212222122211211122112222222111111122211111211211212121212222212111111111111111111", "positions_angstrom": [[6.782, 2.084, 7.31], [8.852, 8.331, 10.794], [2.41, 1.189, 8.108], [6.141, 0.869, 5.071], [1.786, 5.609, 12.096], [6.708, 7.78, 6.339], [5.138, 8.92, 9.724], [10.469, 2.04, 10.63], [10.454, 5.085, 9.627], [5.634, 8.841, 12.882], [2.586, 2.672, 11.868], [4.824, 8.987, 5.192], [7.979, 6.825, 6.757], [5.215, 3.224, 12.314], [4.5, 6.284, 9.607], [1.075, 5.799, 10.619], [10.348, 5.186, 7.992], [2.366, 0.403, 9.498], [8.378, 7.214, 9.719], [9.706, 1.882, 7.713], [1.162, 1.012, 10.324], [7.19, 8.561, 13.058], [9.058, 5.772, 10.058], [5.014, 4.557, 7.508], [5.105, 10.374, 10.45], [10.426, 5.354, 6.377], [1.465, 5.712, 5.925], [1.356, 2.865, 12.933], [2.129, 9.34, 9.146], [2.702, 5.34, 8.203], [0.022, 3.495, 9.954], [10.083, 3.88, 5.821], [10.468, 2.21, 12.235], [9.359, 0.531, 8.547], [7.016, 2.098, 5.698], [4.957, 0.007, 5.799], [5.346, 5.989, 5.249], [6.513, 0.741, 8.168], [1.21, 9.049, 7.831], [5.143, 7.518, 5.859], [9.977, 2.309, 6.167], [6.833, 6.926, 10.101], [9.584, 9.603, 13.064], [0.997, 4.47, 12.967], [9.336, 6.486, 5.882], [7.905, 10.429, 8.186], [3.636, 0.499, 10.445], [2.366, 6.455, 7.076], [0.948, 1.643, 5.832], [5.517, 10.223, 11.994], [6.068, 0.936, 9.703], [7.331, 5.355, 6.946], [9.183, 6.906, 13.147], [8.602, 1.874, 5.358], [4.081, 3.674, 9.859], [1.222, 7.476, 7.621], [6.362, 3.542, 5.298], [3.753, 7.246, 6.722], [2.174, 0.802, 6.512], [5.332, 7.425, 10.338], [5.979, 4.816, 6.227], [10.334, 9.829, 8.106], [5.356, 10.391, 7.396], [4.13, 4.898, 8.824], [1.809, 9.721, 6.484], [1.62, 2.222, 14.327], [3.915, 3.607, 11.529], [3.577, 0.885, 5.691], [9.222, 1.143, 10.067], [3.318, 5.113, 11.882], [8.829, 8.316, 12.526], [8.545, 7.534, 8.077], [7.658, 5.502, 22.103], [4.576, 5.953, 14.75], [2.406, 6.622, 22.399], [2.388, 6.871, 20.163], [4.279, 4.328, 18.15], [9.408, 1.37, 22.401], [7.664, 6.878, 18.292], [7.656, 8.029, 21.911], [1.974, 6.82, 13.197], [4.156, 4.038, 23.499], [4.148, 2.781, 21.916], [5.907, 7.994, 23.862], [2.406, 1.373, 22.401], [2.422, 4.14, 19.867], [5.908, 6.62, 22.394], [4.156, 9.287, 23.497], [2.409, 5.188, 23.929], [4.172, 1.516, 18.358], [9.416, 1.629, 20.271], [0.653, 8.028, 21.913], [7.652, 8.28, 19.758], [2.344, 0.396, 18.474], [4.17, 2.979, 19.749], [5.91, 5.186, 23.923], [0.654, 2.779, 21.918], [5.902, 6.874, 20.249], [6.035, 0.385, 18.433], [5.908, 1.371, 22.399], [9.407, 2.743, 23.871], [2.404, 7.995, 23.869], [5.906, 10.435, 23.926], [2.408, 10.437, 23.927], [4.156, 0.256, 22.107], [7.656, 2.778, 21.915], [0.515, 4.411, 18.243], [9.373, 5.592, 18.751], [7.649, 3.002, 19.795], [0.663, 3.028, 19.786], [4.127, 8.197, 19.742], [5.912, 4.156, 20.097], [7.807, 9.652, 18.189], [0.656, 9.284, 23.498], [7.657, 9.283, 23.496], [9.408, 10.433, 23.928], [0.58, 9.67, 18.175], [9.428, 9.385, 20.121], [7.741, 1.635, 18.271], [9.429, 0.326, 18.722], [9.392, 6.888, 20.278], [7.657, 0.254, 22.109], [2.383, 5.57, 18.386], [5.909, 5.56, 18.671], [9.406, 7.992, 23.865], [0.685, 8.255, 19.749], [2.36, 1.626, 20.196], [7.658, 4.037, 23.496], [0.611, 1.658, 18.256], [9.406, 5.186, 23.925], [4.764, 9.154, 14.21], [0.657, 4.035, 23.502], [5.966, 1.629, 20.195], [5.906, 2.746, 23.867], [7.672, 4.414, 18.231], [0.657, 0.252, 22.108], [0.659, 5.501, 22.109], [2.406, 2.745, 23.873], [9.409, 6.62, 22.396], [4.148, 8.031, 21.913], [9.383, 4.145, 20.149], [4.156, 5.504, 22.108], [5.01, 7.628, 11.94], [2.787, 0.404, 16.251], [1.712, 9.986, 12.987], [2.219, 5.421, 16.275], [2.873, 8.157, 15.797], [6.859, 5.408, 12.882], [7.734, 1.239, 12.608], [0.557, 6.882, 18.268], [4.076, 9.448, 17.987], [4.123, 9.712, 16.039], [4.193, 6.796, 18.289], [4.098, 2.951, 15.382], [10.306, 3.272, 15.882], [2.435, 9.418, 19.903], [5.699, 0.192, 16.389], [5.869, 9.38, 19.829], [2.924, 6.513, 14.923], [9.701, 8.22, 15.646]]}, "structure_after_r2SCAN": {"cell_angstrom": [10.5, 10.5, 29.0], "elements": "O O O O Si O O Si Si Si O O Si O O O O Si Si O O O O O Si Si O Si O O O O O Si Si Si O Si Si Si Si O O O O O O Si O O O O O O O O O O Si Si Si O O Si O O Si O O O Si O O O Hf O O Hf O O O Hf O O Hf O Hf Hf O O O O Hf Hf Hf O O O Hf Hf O O O O O O O Hf Hf Hf Hf O O Hf Hf O O O O Hf O O Hf Hf O Hf O Hf O O O Hf O O O O O O Hf O O O O O Rb O O Rb Rb O O Nb O Rb Rb O O O Nb Rb", "tags": "0100101111100111011011101001101010000000011100100110101000010000011011102121121212222122211211122112222222111111122211111211211212121212222212111111111111111111", "positions_angstrom": [[6.782, 2.084, 7.31], [8.95, 8.342, 10.709], [2.41, 1.189, 8.108], [6.141, 0.869, 5.071], [1.775, 5.636, 12.066], [6.708, 7.78, 6.339], [5.163, 8.929, 9.666], [10.472, 2.035, 10.628], [10.466, 5.071, 9.619], [5.77, 8.752, 12.753], [2.554, 2.68, 11.853], [4.824, 8.987, 5.192], [7.979, 6.825, 6.757], [5.186, 3.181, 12.312], [4.529, 6.291, 9.552], [1.104, 5.802, 10.569], [10.348, 5.186, 7.992], [2.372, 0.399, 9.5], [8.425, 7.203, 9.695], [9.706, 1.882, 7.713], [1.17, 1.01, 10.328], [7.322, 8.487, 12.908], [9.065, 5.749, 10.05], [5.014, 4.557, 7.508], [5.125, 10.369, 10.423], [10.426, 5.354, 6.377], [1.465, 5.712, 5.925], [1.331, 2.898, 12.924], [2.133, 9.339, 9.142], [2.702, 5.34, 8.203], [0.044, 3.483, 9.942], [10.083, 3.88, 5.821], [10.447, 2.223, 12.229], [9.359, 0.531, 8.547], [7.016, 2.098, 5.698], [4.957, 0.007, 5.799], [5.346, 5.989, 5.249], [6.513, 0.741, 8.168], [1.21, 9.049, 7.831], [5.143, 7.518, 5.859], [9.977, 2.309, 6.167], [6.877, 6.935, 10.045], [9.714, 9.552, 13.005], [0.972, 4.498, 12.92], [9.336, 6.486, 5.882], [7.905, 10.429, 8.186], [3.641, 0.465, 10.462], [2.366, 6.455, 7.076], [0.948, 1.643, 5.832], [5.615, 10.173, 11.935], [6.052, 0.967, 9.688], [7.331, 5.355, 6.946], [9.346, 6.839, 12.963], [8.602, 1.874, 5.358], [4.066, 3.682, 9.864], [1.222, 7.476, 7.621], [6.362, 3.542, 5.298], [3.753, 7.246, 6.722], [2.174, 0.802, 6.512], [5.376, 7.427, 10.254], [5.979, 4.816, 6.227], [10.334, 9.829, 8.106], [5.356, 10.391, 7.396], [4.13, 4.898, 8.824], [1.809, 9.721, 6.484], [1.586, 2.246, 14.313], [3.897, 3.596, 11.528], [3.577, 0.885, 5.691], [9.228, 1.136, 10.068], [3.315, 5.102, 11.906], [8.968, 8.273, 12.431], [8.545, 7.534, 8.077], [7.842, 5.327, 21.773], [4.87, 5.92, 14.563], [2.59, 6.446, 22.07], [2.57, 6.697, 19.842], [4.452, 4.16, 17.841], [9.592, 1.194, 22.071], [7.847, 6.692, 17.979], [7.84, 7.853, 21.581], [2.027, 6.867, 13.118], [4.34, 3.862, 23.17], [4.332, 2.606, 21.587], [6.091, 7.818, 23.533], [2.59, 1.197, 22.071], [2.594, 3.966, 19.552], [6.092, 6.444, 22.065], [4.34, 9.111, 23.168], [2.593, 5.012, 23.6], [4.334, 1.354, 18.072], [9.59, 1.456, 19.946], [0.837, 7.852, 21.584], [7.828, 8.096, 19.44], [2.495, 0.243, 18.177], [4.35, 2.82, 19.432], [6.094, 5.01, 23.593], [0.838, 2.603, 21.588], [6.093, 6.692, 19.922], [6.213, 0.209, 18.149], [6.092, 1.195, 22.07], [9.591, 2.567, 23.541], [2.588, 7.819, 23.539], [6.09, 10.259, 23.596], [2.592, 10.261, 23.597], [4.34, 0.08, 21.777], [7.84, 2.602, 21.585], [0.696, 4.224, 17.898], [9.56, 5.417, 18.425], [7.837, 2.826, 19.456], [0.838, 2.858, 19.457], [4.325, 8.023, 19.436], [6.108, 3.984, 19.758], [7.958, 9.476, 17.898], [0.84, 9.108, 23.168], [7.841, 9.107, 23.166], [9.592, 10.257, 23.598], [0.752, 9.485, 17.864], [9.607, 9.206, 19.811], [7.937, 1.465, 17.93], [9.597, 0.128, 18.414], [9.584, 6.711, 19.949], [7.841, 0.078, 21.779], [2.574, 5.396, 18.081], [6.097, 5.388, 18.338], [9.59, 7.816, 23.536], [0.87, 8.076, 19.424], [2.522, 1.46, 19.884], [7.842, 3.861, 23.166], [0.778, 1.475, 17.946], [9.59, 5.01, 23.595], [4.876, 8.983, 14.057], [0.841, 3.859, 23.172], [6.162, 1.461, 19.868], [6.09, 2.57, 23.538], [7.865, 4.223, 17.879], [0.841, 0.076, 21.778], [0.843, 5.325, 21.779], [2.59, 2.57, 23.543], [9.593, 6.444, 22.066], [4.332, 7.855, 21.583], [9.562, 3.979, 19.816], [4.34, 5.329, 21.778], [5.078, 7.572, 11.85], [2.918, 0.262, 16.001], [1.835, 10.057, 12.966], [2.479, 5.295, 15.978], [3.062, 8.023, 15.677], [7.018, 5.322, 12.689], [7.83, 1.095, 12.727], [0.748, 6.702, 17.948], [4.352, 9.302, 17.73], [4.305, 9.609, 15.829], [4.385, 6.633, 17.979], [4.192, 2.85, 15.192], [10.028, 2.89, 15.764], [2.623, 9.238, 19.566], [5.866, 0.13, 16.094], [6.062, 9.207, 19.565], [3.199, 6.444, 14.709], [10.336, 7.902, 15.333]]}, "run_times": ["melt and quench of 2 cells with the learned potential PET-MAD, 64 runs (160 atoms): 2,134 to 6,205 s each on 4 vCPUs (AMD EPYC, Intel Xeon).", "r²SCAN relaxation, 126 runs (160 atoms): 122 to 906 s each on 16 vCPUs (AMD EPYC, Intel Xeon).", "HSE06 single point, 4 runs (160 atoms): 405 to 897 s each on 16 vCPUs (AMD EPYC, Intel Xeon)."]}